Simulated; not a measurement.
{"formula": "ZrTa2C3", "space_group": "Immm", "property": "surface energy and work function", "of": {"face": "(0 1 0)", "termination": "ZrTa2C3, with ZrTa2C3 at 2.27 Å beneath it as cut"}, "method": {"name": "r²SCAN on a slab", "program": "dft", "known_error": "In our r²SCAN tests, work functions were 0.2 eV too low on average and up to 0.7 (37 faces of 16 crystals), and five elements' mean surface energies within 21% of measurement; compounds' are untested."}, "notes": ["The surface stress is rough: in our test on one face of a metal, it went from 0.8 to 1.9 N/m with the mesh and the thickness.", "The cut breaks 25.9 Zr–Ta (3.20 Å), 13.0 Ta–C (2.27 Å), 13.0 Ta–Ta (3.22 Å) and 6.5 Zr–C (2.27 Å) bonds per nm², for the two new faces together.", "The slab is bare and stoichiometric. A learned potential (PET-OMat) chose its cut and starting positions, from which r²SCAN relaxed it. A reconstruction may have been missed, and no other thickness was tried.", "The values leave out spin–orbit coupling."], "values": {"surface_energy_J_per_m2": 1.7, "work_function_eV": 3.32, "tensile_surface_stress_averaged_over_directions_N_per_m": 3.5, "outer_atoms_move_out_from_slab_middle_A": {"C": 0.01, "Ta": -0.18, "Zr": 0.0}}, "structure": {"cell": {"a": 3.204, "b": 4.54, "c": 9.624}, "sites": [["Zr", "2a", 0, 0, 0], ["Ta", "4i", 0, 0, 0.3347], ["C", "2d", 0.5, 0, 0.5], ["C", "4j", 0.5, 0, 0.1728]], "relaxed_in": "r²SCAN", "starting_structure": "a calculated one from the Alexandria database", "slab": {"atoms": 30, "thickness_A": 11.3, "surface_cell": {"a": 3.2, "b": 9.62, "gamma": 90.0}}}, "ground_state": {"method": "r²SCAN", "program": "dft", "energy_above_hull_meV_per_atom": 11, "magnetic_order": "none"}, "run_times": {"this_property": ["The learned potential PET-OMat, first guess at the structure, which DFT may not use (6 atoms): 7 s on 4 vCPUs (Intel Xeon).", "The learned potential PET-OMat, screening and relaxations of candidate slabs, 3 runs (at most 112 atoms): from 25 s (1 face) to 2.1 min (14 faces) on 16 vCPUs (AMD EPYC), summing to 3.4 min.", "r²SCAN relaxation in a fixed cell (30 atoms, 48 k-points, cell with vacuum, 5 steps): 19 s on 16 vCPUs (AMD EPYC).", "r²SCAN single point, 2 runs: 80 s (30 atoms, 102 k-points, cell with vacuum) and 2.3 min (6 atoms, 2,958 k-points) on 4 vCPUs.", "r²SCAN relaxation in a fixed cell, 3 runs (cell with vacuum): from 67 s (36 atoms, 48 k-points, 6 steps) to 88 s (48 atoms, 42 k-points, 5 steps) on 16 vCPUs (Intel Xeon), summing to 4.0 min.", "r²SCAN single point, 5 runs: from 32 s (36 atoms, 108 k-points, cell with vacuum) to 1.7 min (48 atoms, 90 k-points, cell with vacuum) on 16 vCPUs, summing to 4.8 min.", "r²SCAN single point (6 atoms, 2,720 k-points): 73 s on 4 vCPUs (Intel Xeon).", "Together these used 3.6 vCPU-hours.", "These runs were for 4 cuts of its faces together."]}}